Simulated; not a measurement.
{"material": "amorphous Ta₂O₅", "defect": "interstitial Br", "method": "These results are calculated by density functional theory, in the hybrid HSE06 unless a key names another functional. The film is modelled by 6 periodic cells, with no surface, which were chosen from 8 for a low energy and a wide gap. First the learned potential PET-MAD-S 1.6 quenched them from the melt at about 70 K/ps, with springs to keep hot anions from pairing. r²SCAN then aged each by keeping whichever of over 100 local disturbances lowered it, and r²SCAN+rVV10 relaxed it to zero stress. Plain r²SCAN then relaxed its atoms once more. Each site is a random hollow of a cell. The film only relaxes about the defect, and isn't melted or annealed with it, so an impurity that was there during growth may be bonded otherwise. The search can move the defect by a bond or more, and to another place at each charge. Our plane-wave PAW DFT code relaxed each charge at fixed volume and spin, first in r²SCAN (500 eV) from distorted starts and from the neighbouring charges' structures, and then in HSE06 (450 eV) from the best of those, at Γ. Spin–orbit coupling and zero-point motion are left out. Charged cells have Kumagai and Oba's correction, and vertical levels that of Gake et al., both in our own code, with the film's dielectric constants from perturbation theory in r²SCAN, at Γ in one to three of its cells.", "known_error": "In our tests, mostly on vacancies, H and main-group guests in oxides and nitrides, a site's thermodynamic level in HSE06 moved by 0.05 eV in VASP at the same structures (root mean square), by 0.2 in a cell four times as large, and by 0.2 with 60% more starts, which moved a mean of six sites by 0.1. Most hardly moved, and a few by 1 eV or more. Those starts moved HSE06's vertical levels by 0.4 eV, and formation energies in both HSE06 and r²SCAN by 0.2, apart from two sites in Si₃N₄. Where we compared them, HSE06's gaps of such cells lay from about 1.5 eV under measured ones (SiO₂ and AlN) to about 1 over (Nb₂O₅), so whether a level near an edge is in a real film's gap isn't settled.", "check_against_measurements": "In HSE06, eleven vertical levels in amorphous oxides were 0.9 eV from measured absorption, photoemission and detrapping energies (root mean square), which misses our bar of 0.6, though an absorption also has the attraction that these leave out. The error in a change was 1.2 eV, against 2.1 for predicting none. HSE06's thermodynamic levels in two silicate glasses failed against redox potentials in melts: under 80% of pairs were in order, and changes were worse than predicting none. A melt compensates each charge and these cells don't, and the errors follow the defect's charge, by about 1 eV for each unit.", "definitions": "A level is the Fermi level at which two relaxed charges are equal in energy, whatever barrier lies between them. A vertical level keeps the atoms of its first charge, and has no attraction between electron and hole. Each method's edges are its own highest filled and lowest empty levels of the same cell with nothing added. They can be tail states, and they and the film's own traps can lie on the miscoordinated atoms that a fast quench leaves. U is the level at which a charge gains an electron less that at which it loses one. It is given only at sites where every carrier is on or beside the defect, so its mean needn't be the difference of the mean levels. A carrier counts as spread if under about half of it lies in a sphere of 15 atoms' volume. So small a cell can't hold a shallow, hydrogen-like state. A state with no unpaired electron is spin-restricted. Each method has its own state of each charge, which is the lowest that it found, except that one with a spread carrier has to be 0.7 eV lower to count, and one with a carrier trapped elsewhere 0.5 eV. Charges that weren't tried can be lower, as the film itself can trap further carriers. A bond is any contact within 0.45 Å of the covalent radii's sum that no third atom bridges at over 80°. Formation energies have the Fermi level at the method's own valence edge, and exchange atoms with solid Br₂. They leave out what the glass itself gained, where undoing the defect shows a gain. An atom's spin or share is that in its Voronoi cell.", "charges_tried": ["+1", "0", "−1"], "site": "3 of 6", "place_angstrom": [0.22, 3.66, 7.17], "the_host_cells_atoms_by_number_of_bonds_in_r2scan": {"O": {"2": 53, "3": 22}, "Ta": {"5": 11, "6": 16, "7": 3}}, "structure_before_relaxing_made_from_the_r2scan_host": {"lattice_angstrom": [[11.624, -0.407, 0.183], [-0.397, 11.579, -0.076], [0.184, -0.077, 10.814]], "positions_angstrom": {"O1": [2.91, 5.74, 5.23], "O2": [9.47, 3.87, 9.41], "O3": [9.46, 6.57, 5.04], "O4": [4.05, 11.35, 11.11], "O5": [1.87, 8.79, 4.01], "O6": [4.8, 4.68, 3.79], "O7": [8.58, 9.22, 6.25], "O8": [9.9, 10.97, 2.96], "O9": [0.18, 5.49, 5.6], "O10": [2.19, 9.93, 1.69], "O11": [-0.23, 8.32, 6.18], "O12": [9.39, 3.57, 1.46], "O13": [-0.16, 4.14, 3.32], "O14": [2.23, 11.22, 5.72], "O15": [3.24, 1.93, 1.43], "O16": [4.48, 6.99, 6.96], "O17": [4.44, 8.81, 9.88], "O18": [5.48, 8.97, 5.09], "O19": [1.56, 3.87, 1.14], "O20": [4.92, 6.21, 9.63], "O21": [5.24, 0.93, 8.6], "O22": [9.74, 9.31, 0.92], "O23": [8.48, 1.84, 3.33], "O24": [10.16, 2.31, 7.24], "O25": [7.59, 8.34, 3.46], "O26": [4.18, 1.59, 3.75], "O27": [10.09, -0.37, 7.92], "O28": [4.41, 3.44, 9.27], "O29": [1.49, 6.33, 2.96], "O30": [11.2, 1.51, 1.53], "O31": [-0.09, 6.08, 8.19], "O32": [5.13, 4.33, 6.66], "O33": [-0.27, 8.4, 2.58], "O34": [5.94, 2.55, 2.35], "O35": [7.23, 10.84, 2.43], "O36": [6.73, 3.68, 8.77], "O37": [1.76, 13.21, -1.05], "O38": [2.32, 7.27, 9.05], "O39": [6.88, 7.98, 7.79], "O40": [6.9, 8.16, 10.64], "O41": [7.65, 4.67, 3.51], "O42": [7.25, 4.02, 0.59], "O43": [9.58, 0.05, 10.85], "O44": [4.47, 10.83, 3.06], "O45": [11.07, 4.9, 0.4], "O46": [9.02, 6.4, 2.07], "O47": [0.69, 7.58, 11.17], "O48": [9.08, 4.74, 6.98], "O49": [2.39, 8.75, 6.8], "O50": [6.99, 10.84, 4.9], "O51": [8.37, 1.56, 9.04], "O52": [4.29, 4.05, 0.85], "O53": [3.9, 2.04, 6.41], "O54": [9.53, 7.35, 7.84], "O55": [-0.35, 10.74, 5.89], "O56": [5.95, 5.96, 11.87], "O57": [0.88, 0.93, 7.91], "O58": [3.18, -1.08, 8.9], "O59": [7.08, 11.04, 7.51], "O60": [3.07, 7.34, 1.13], "O61": [5.25, 8.53, 2.11], "O62": [0.72, -0.31, 0.19], "O63": [7.61, 5.75, 9.79], "O64": [0.04, 9.92, 8.49], "O65": [0.96, 2.04, 5.49], "O66": [4.92, 9.73, 7.63], "O67": [6.52, 6.42, 5.03], "O68": [2.02, 0.41, 3.39], "O69": [6.92, -0.78, 10.13], "O70": [1.96, 4.55, 9.61], "O71": [7.03, 2.34, 6.74], "O72": [9.84, 0.5, 5.37], "O73": [8.9, 9.35, 9.11], "O74": [9.72, 6.78, 10.38], "O75": [2.49, 3.43, 3.85], "Ta76": [10.29, 7.63, 1.27], "Ta77": [10.3, 11.22, 1.13], "Ta78": [0.98, 6.12, 9.67], "Ta79": [8.75, 0.09, 3.91], "Ta80": [5.81, 4.73, 10.26], "Ta81": [4.82, 5.68, 5.52], "Ta82": [10.14, 9.24, 7.38], "Ta83": [10.43, 6.03, 6.7], "Ta84": [1.26, 9.54, 5.57], "Ta85": [11.37, 3.35, 1.74], "Ta86": [1.44, 5.05, 4.26], "Ta87": [9.15, 4.9, 10.83], "Ta88": [5.32, 2.56, 7.62], "Ta89": [5.12, -0.74, 9.55], "Ta90": [1.64, 8.18, 2.1], "Ta91": [2.95, 3.08, 10.59], "Ta92": [7.98, 7.63, 9.27], "Ta93": [4.91, 7.6, 0.51], "Ta94": [6.03, 9.7, 3.36], "Ta95": [8.53, -0.27, 9.2], "Ta96": [7.65, 3.27, 2.39], "Ta97": [1.54, -0.26, 9.19], "Ta98": [6.67, 9.5, 6.53], "Ta99": [4.18, 3.25, 2.73], "Ta100": [2.67, 1.37, 5.02], "Ta101": [3.47, 0.06, 2.2], "Ta102": [11.16, 0.83, 6.7], "Ta103": [8.04, 6.6, 3.88], "Ta104": [8.47, 3.08, 7.84], "Ta105": [3.69, 8.22, 8.07], "Br106": [0.22, 3.66, 7.17]}}, "gap_in_hse06_ev": 4.79, "gap_in_r2scan_ev": 3.71, "levels": [{"charges": "+1/0", "above_valence_edge_in_hse06_ev": 2.42, "below_conduction_edge_in_hse06_ev": 2.37, "above_valence_edge_in_r2scan_ev": 1.54}, {"charges": "0/−1", "above_valence_edge_in_hse06_ev": 1.74, "below_conduction_edge_in_hse06_ev": 3.06, "above_valence_edge_in_r2scan_ev": 0.93}, {"charges": "+1/−1", "above_valence_edge_in_hse06_ev": 2.08, "below_conduction_edge_in_hse06_ev": 2.72, "above_valence_edge_in_r2scan_ev": 1.24}], "vertical_levels": [{"from_charge": "0", "to_charge": "−1", "above_valence_edge_in_hse06_ev": 3.27, "below_conduction_edge_in_hse06_ev": 1.52}, {"from_charge": "−1", "to_charge": "0", "above_valence_edge_in_hse06_ev": 0.33, "below_conduction_edge_in_hse06_ev": 4.46}], "u_by_charge_in_hse06_ev": {"0": -0.68}, "states_in_hse06": [{"charge": "+1", "unpaired_electrons": 0, "carriers": "on or beside the defect", "lowest_of_the_charges_tried_at_fermi_levels": "below 2.08 eV", "formation_energy_in_r2scan_ev": 0.0, "correction_included_in_hse06_ev": 0.25, "bonds_of_the_added_Br": "O at 1.82, Ta at 2.92 Å", "new_bonds_between_anions": ["O70–Br106 at 1.82 Å"], "other_minima": [{"uncorrected_energy_over_this_in_hse06_ev": 0.09, "unpaired_electrons": 0}], "unpaired_electrons_tried_in_either_method": [0, 2], "starts": {"HSE06": 2, "r²SCAN": 28}, "largest_force_ev_per_angstrom": 0.031, "relaxed_positions_of_atoms_that_moved_over_0.15_angstrom": {"O4": [4.2, 11.26, 11.2], "O6": [4.9, 4.69, 3.94], "O13": [-0.04, 4.18, 3.11], "O14": [2.26, 11.15, 5.89], "O15": [3.4, 1.81, 1.62], "O19": [1.59, 3.75, 0.75], "O22": [9.55, 9.33, 0.99], "O26": [4.29, 1.81, 4.15], "O28": [4.41, 3.38, 9.41], "O31": [-0.17, 6.25, 8.06], "O32": [5.04, 4.34, 6.8], "O34": [6.05, 2.48, 2.44], "O37": [2.04, 12.78, -0.82], "O38": [2.18, 7.53, 9.11], "O47": [0.58, 7.71, 11.22], "O52": [4.39, 3.92, 0.98], "O53": [3.85, 2.0, 6.68], "O57": [0.89, 1.02, 8.06], "O62": [0.56, -0.45, 0.07], "O64": [0.1, 9.86, 8.36], "O68": [2.23, 0.41, 3.54], "O70": [1.94, 4.98, 9.26], "O75": [2.49, 3.61, 3.62], "Ta76": [10.17, 7.68, 1.34], "Ta78": [0.77, 6.43, 9.59], "Ta81": [4.78, 5.7, 5.67], "Ta85": [11.41, 3.32, 1.57], "Ta91": [3.18, 2.71, 10.79], "Ta99": [4.3, 3.26, 2.95], "Ta100": [2.76, 1.27, 5.23], "Ta101": [3.5, -0.12, 2.23], "Ta105": [3.61, 8.34, 8.07], "Br106": [1.36, 3.38, 8.61]}}, {"charge": "0", "unpaired_electrons": 1, "carriers": "on or beside the defect", "formation_energy_in_r2scan_ev": 1.54, "bonds_of_the_added_Br": "Ta at 3.03 Å", "atoms_with_most_spin": [{"atom": "Br106", "spin": 0.7}, {"atom": "O65", "spin": 0.23, "from_the_added_atom_angstrom": 2.5, "bonds": "Ta at 1.93, Ta at 1.96 Å"}], "unpaired_electrons_tried_in_either_method": [1], "starts": {"HSE06": 1, "r²SCAN": 25}, "largest_force_ev_per_angstrom": 0.025, "relaxed_positions_of_atoms_that_moved_over_0.15_angstrom": {"O1": [2.99, 5.91, 5.05], "O9": [0.17, 5.77, 5.44], "O53": [4.07, 1.89, 6.32], "Br106": [1.67, 3.72, 6.95]}}, {"charge": "−1", "unpaired_electrons": 0, "lowest_of_the_charges_tried_at_fermi_levels": "above 2.08 eV", "formation_energy_in_r2scan_ev": 2.47, "correction_included_in_hse06_ev": -0.12, "bonds_of_the_added_Br": "Ta at 2.72, Ta at 2.84 Å", "unpaired_electrons_tried_in_either_method": [0], "starts": {"HSE06": 1, "r²SCAN": 14}, "largest_force_ev_per_angstrom": 0.014, "relaxed_positions_of_atoms_that_moved_over_0.15_angstrom": {"O1": [2.86, 5.62, 5.33], "O8": [9.81, 10.83, 2.95], "O13": [-0.15, 4.29, 3.2], "O22": [9.91, 9.28, 0.92], "O29": [1.67, 6.35, 2.99], "O30": [11.13, 1.45, 1.9], "O33": [-0.25, 8.23, 2.62], "O37": [2.15, 13.03, -1.18], "O45": [11.03, 5.04, 0.46], "O57": [1.03, 0.8, 7.75], "O70": [2.15, 4.79, 9.76], "Br106": [0.16, 2.71, 9.73]}}]}